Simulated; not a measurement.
{"formula": "Sc3Te2Se", "space_group": "C2/m", "property": "electric field gradients and quadrupole couplings", "method": {"name": "r²SCAN", "program": "dft", "known_error": "In our tests on 74 crystals, 83 quadrupole couplings of various elements lay typically 10% from the measured ones, and within 25% four times in five, though small ones can be far off."}, "notes": ["The gradients are for atoms at rest. Vzz is the tensor's principal value of largest size. A coupling is the size of eQVzz/h, for the isotope's tabulated quadrupole moment Q (Stone, IAEA, INDC(NDS)-0833, 2021). A site's number counts its element's sites in the structure's order.", "Spin–orbit coupling is left out, which can move the gradients at and beside Te. In our tests it moved some heavy elements' by next to nothing, and Bi's in Bi₂Se₃ by over half.", "At Te1, Te2, Te3 and Se, a coarser mesh of k-points may change the gradient by up to a quarter, or by 0.04 × 10²¹ V/m² where it is small."], "caution": "Some of these results are doubtful; see the notes after them.", "values": {"sites": {"Sc1": {"Vzz_1e21_V_per_m2": -0.67, "asymmetry": 0.42, "Vzz_axis": "at 50° to its shortest bond (to Se)", "isotope": "45Sc", "quadrupole_coupling_size_MHz": 3.59, "highest_NQR_line_MHz": 0.755}, "Sc2": {"Vzz_1e21_V_per_m2": 0.59, "asymmetry": 0.51, "Vzz_axis": "towards a neighbouring Te", "isotope": "45Sc", "quadrupole_coupling_size_MHz": 3.15, "highest_NQR_line_MHz": 0.658}, "Te1": {"Vzz_1e21_V_per_m2": -7.81, "asymmetry": 0.06}, "Te2": {"Vzz_1e21_V_per_m2": -5.07, "asymmetry": 0.07}, "Te3": {"Vzz_1e21_V_per_m2": -3.96, "asymmetry": 0.88}, "Se": {"Vzz_1e21_V_per_m2": -1.52, "asymmetry": 0.14}}}, "structure": {"cell": {"a": 7.031, "b": 12.196, "c": 7.049, "beta": 109.4}, "sites": [["Sc", "4i", 0.209, 0, 0.7118], ["Sc", "8j", 0.2454, 0.1794, 0.2784], ["Te", "2a", 0, 0, 0], ["Te", "2d", 0, 0.5, 0.5], ["Te", "4g", 0, 0.3417, 0], ["Se", "4h", 0, 0.1691, 0.5]], "relaxed_in": "r²SCAN", "starting_structure": "a calculated one from the Alexandria database"}, "ground_state": {"method": "r²SCAN", "program": "dft", "energy_above_hull_meV_per_atom": 63, "magnetic_order": "none"}, "notes_on_the_results": {"notes": ["Where the asymmetry is near 1, Vzz's sign and axis say little."]}, "run_times": {"this_property": ["r²SCAN single point with electric field gradients, 2 runs (12 atoms): 13 s (288 k-points) and 30 s (9×9×9 k-mesh) on 16 vCPUs (AMD EPYC)."]}}